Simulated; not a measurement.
{"formula": "Gd6Co2Al", "space_group": "Immm", "property": "relaxed structure and formation energy", "method": {"name": "r²SCAN", "program": "dft", "known_error": "On magnetic metals in our tests, it missed measured formation enthalpies by 0.08 eV per atom and volumes by 2% on average. Its competing phases and elements may have used any of our builds. Put on one zero, their energies agreed within 0.13 meV per atom in nine of ten, but about one magnetic run in fifty ended in another state."}, "notes": ["A learned potential took the relaxation's first steps, and DFT finished it. No distortion of lower symmetry was looked for, except any that an order of spins or orbitals brings, so the crystal may be unstable against one.", "The hull is built from a list of measured and predicted phases of these elements, in the same method. Most of those were relaxed by a learned potential and then loosely by DFT, which in a few left the potential's cell as it was.", "In our tests the cohesive energies of 22 transition metals missed by 0.4 eV per atom on average, and a compound carries its elements' errors in proportion.", "The states at the Fermi level are averaged over about 0.1 eV.", "A label such as Gd1 counts that element's sites, in the structure's order.", "Our list of phases has no other structure of this formula, so none was compared.", "r²SCAN puts the magnetic metals Cr, Fe and Co too low in energy beside many of their compounds, so one that has been made can seem unstable, most of all where that element is among its competing phases. In our tests, the formation energies of CoSb, Co₂P, Zr₂Co, HfCo₂, FeGe, FeSi and Cr₃Si lay about 0.1 to 0.2 eV per atom above measured ones, but those of Pt's alloys with Cr or Fe (CrPt₃, FePt, FePt₃ and Fe₃Pt) lay about as far below.", "r²SCAN can give a metal moments that are too large, or that the real one lacks, and can choose the wrong order."], "caution": "Some of these results are doubtful; see the notes after them.", "values": {"formation_energy_eV_per_atom": -0.142, "energy_above_hull_meV_per_atom": 9, "cohesive_energy_eV_per_atom": 4.27, "band_gap_eV": 0.0, "states_at_fermi_level_per_eV_per_atom": 0.58, "unenhanced_sommerfeld_coefficient_mJ_per_K2_per_mol_of_atoms": 1.38, "density_g_per_cm3": 7.8, "volume_Å3_per_atom": 25.74, "magnetic_order": "antiferromagnetic", "kind_of_order_is_decided_in_this_method": false, "net_moment_μB_per_formula_unit": 0.0, "dimensions_of_bonding": 3, "is_polar": false, "nearest_neighbours_Å": {"Co–Co": 2.2, "Gd–Co": 2.79, "Gd–Al": 3.07}, "neighbours": {"Gd1": "2 Co at 2.79 and 3.38 Å, 2 Al at 3.07 and 3.33 Å and 9 Gd at 3.48 to 3.74 Å", "Gd2": "3 Co (1 at 2.89 and 2 at 2.94 Å), 1 Al at 3.41 Å and 8 Gd at 3.43 to 3.65 Å", "Gd3": "3 Co (2 at 2.87 and 1 at 3.03 Å), 2 Al at 3.19 and 3.63 Å and 7 Gd at 3.53 to 3.65 Å", "Co1": "8 Gd (2 at 2.79, 4 at 2.94 and 2 at 3.03 Å), 1 Co at 3.20 Å and 1 Al at 3.22 Å", "Co2": "1 Co at 2.20 Å and 8 Gd (4 at 2.87, 2 at 2.89 and 2 at 3.38 Å)", "Al1": "12 Gd (4 at 3.33, 4 at 3.41 and 4 at 3.63 Å) [icosahedron]", "Al2": "8 Gd (4 at 3.07 and 4 at 3.19 Å) and 2 Co at 3.22 Å"}, "lowest_mixture_of_other_formulas": [{"formula": "Gd2Co3", "space_group": "Cmce", "share_of_atoms": 0.37, "formation_energy_eV_per_atom": -0.099, "structure_is_by_analogy": true}, {"formula": "Gd", "share_of_atoms": 0.352}, {"formula": "Gd3Al2", "space_group": "P4_2/mnm", "share_of_atoms": 0.278, "formation_energy_eV_per_atom": -0.413, "structure_is_by_analogy": true}], "energy_above_that_mixture_meV_per_atom": 9}, "structure": {"cell": {"a": 9.258, "b": 9.64, "c": 10.384}, "sites": [["Gd", "8l", 0, 0.306, 0.235], ["Gd", "8m", 0.1853, 0, 0.1704], ["Gd", "8n", 0.2871, 0.3167, 0], ["Co", "4g", 0, 0.1662, 0], ["Co", "4i", 0, 0, 0.3942], ["Al", "2b", 0, 0.5, 0.5], ["Al", "2d", 0.5, 0, 0.5]], "relaxed_in": "r²SCAN", "before_relaxation": {"source": "a calculated one from the Open Quantum Materials Database", "space_group": "Immm", "cell": {"a": 9.354, "b": 9.631, "c": 10.004}, "sites": [["Gd", "8l", 0, 0.3013, 0.237], ["Gd", "8m", 0.1885, 0, 0.1758], ["Gd", "8n", 0.2829, 0.3175, 0], ["Co", "4g", 0, 0.1672, 0], ["Co", "4i", 0, 0, 0.3867], ["Al", "2b", 0, 0.5, 0.5], ["Al", "2d", 0.5, 0, 0.5]]}}, "notes_on_the_results": {"notes": ["The formation energy is relative to ferromagnetic hcp Gd, ferromagnetic fcc Co (lower in r²SCAN than its usual form) and fcc Al.", "The relaxed crystal is itself among the listed phases, one from OQMD.", "The magnetic order is undecided, since the lowest states are too close to rank with confidence."]}, "run_times": {"relaxation_and_ground_state": ["r²SCAN single point (18 atoms, 3×3×3 k-mesh, spin-polarised): 1.9 min on 4 vCPUs (AMD EPYC).", "r²SCAN relaxation, 4 runs (spin-polarised): from 64 s (18 atoms, 96 k-points, 6 steps) to 2.5 min (36 atoms, 54 k-points, 6 steps) on 16 vCPUs (AMD EPYC), summing to 6.8 min.", "r²SCAN single point, 72 runs (spin-polarised): from 22 s to 2.6 min (both of those: 18 atoms, 96 k-points, light settings) on 16 vCPUs (AMD EPYC), summing to 79 min.", "r²SCAN single point with band energies (36 atoms, 96 k-points, bands at 84 k-points, spin-polarised): 4.3 min on 16 vCPUs (AMD EPYC).", "Together these used 24 vCPU-hours."]}}